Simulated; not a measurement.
{"formula": "Hf3CS3", "space_group": "P2_1/m", "property": "orbital make-up of the electronic states", "method": {"name": "r²SCAN, with Löwdin's projections of the states", "program": "our DFT code", "known_error": "In our tests on 61 crystals, our DFT code and VASP agreed within 0.05 eV on a centre and 1 point on a share nine times in ten, but another choice of orbitals often changes a share by 10 to 60% of itself, and typically moves a centre by 0.1 eV, or by 0.3 for an early metal's d and 0.7 for a metal's p."}, "notes": ["Our DFT code projects the states on free atoms' orbitals, made orthogonal by Löwdin's method, and our own script averages over energy, so counts and shares are approximate.", "A shell's centre is the mean energy of the middle 80% of its filled states, over all its element's atoms, and its marks are the means around their 10% and 90% points. Its count includes its share of the bonds, so a formally empty shell has one too.", "Energies are from the Fermi level, and states are counted down to −17 eV. A shell may have gaps between its marks, so its centre is a mean and needn't be a level. Weight in a distant band can pull a mark far out, and the centre too.", "Densities of states are of both spins, and are converged to about 5%, except beside narrow peaks and in dips. Those at the Fermi level are averaged over about 0.1 eV, so beside a steep edge they take in its tail.", "The rest of the states lies in shells that aren't named, such as most elements' outer s, or in no orbital, as between the atoms. Most metals' empty p shells aren't projected on, so their neighbours' counts and shares take in part of that weight.", "These states are calculated without spin–orbit coupling, which would split Hf 5d."], "structure": {"cell": {"a": 7.16, "b": 3.479, "c": 9.934, "beta": 91.17}, "sites": [["Hf", "2e", 0.0991, 0.25, 0.3886], ["Hf", "2e", 0.1245, 0.25, 0.8534], ["Hf", "2e", 0.6676, 0.25, 0.3754], ["C", "2e", 0.1234, 0.25, 0.6253], ["S", "2e", 0.132, 0.25, 0.1265], ["S", "2e", 0.6217, 0.25, 0.6294], ["S", "2e", 0.6257, 0.25, 0.1256]], "relaxed_in": "r²SCAN", "starting_structure": "a calculated one from the Alexandria database"}, "values": {"filled_shells": {"Hf 5d": {"electrons_per_atom": 2.8, "centre_eV": null, "lower_mark_eV": null, "upper_mark_eV": -0.9}, "C 2p": {"electrons_per_atom": 3.4, "centre_eV": -4.01, "lower_mark_eV": -5.9, "upper_mark_eV": -3.0}, "S 3p": {"electrons_per_atom": 4.6, "centre_eV": -4.22, "lower_mark_eV": -6.2, "upper_mark_eV": -2.4}}, "states_at_the_fermi_level_per_eV_per_atom": 0.19, "mean_states_per_eV_per_atom_in_ranges_from_the_fermi_level": {"−1.5 to 0 eV": 0.18, "−0.3 to 0 eV": 0.16, "0 to 0.3 eV": 0.17, "0 to 1.5 eV": 0.31}, "shares_at_the_fermi_level_percent": {"Hf 5d": 79, "S 3p": 15, "C 2p": 3, "the rest": 4}, "states_at_the_fermi_level_per_eV_per_atom_of_its_element": {"Hf 5d": 0.35, "C 2p": 0.037, "S 3p": 0.065}}, "ground_state": {"method": "r²SCAN", "program": "our DFT code", "energy_above_hull_meV_per_atom": 12, "magnetic_order": "none"}, "notes_on_the_results": {"notes": ["Part of Hf 5d lies far down, among the s bands, which pull its lower mark down to −11.3 eV, and can pull its centre too, which comes out at −4.46 eV, so neither is given as a value.", "Within 1.5 eV of the Fermi level the density of states, per eV and atom and averaged over about 0.1 eV, is highest (0.40) at +0.70 eV. Within 1.5 eV of the Fermi level it is lowest (0.11) at the lower end of that range."]}, "run_times": {"this_property": ["Our DFT code, r²SCAN single point with density of states (14 atoms, 200 k-points, 1,197-point k-mesh for the density of states): 51 s on 16 vCPUs (Intel Xeon)."]}}